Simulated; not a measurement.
{"formula": "MnFeCuGe2", "space_group": "Pmma", "property": "surface energy and work function", "of": {"face": "(0 0 1)", "terminations": ["2 Cu, with Fe at 1.13 Å beneath it as cut", "Fe, with Ge at 0.12 Å beneath it as cut"]}, "method": {"name": "r²SCAN on a slab", "program": "dft", "known_error": "In our r²SCAN tests on four faces of Fe and Ni, work functions were 0.25 to 1.0 eV too low, and Fe's mean surface energy matched measurement; other magnets' are untested."}, "notes": ["The slab was started in the crystal's magnetic order, and no other was tried at the face.", "The surface stress is rough: in our test on one face of a metal, it went from 0.8 to 1.9 N/m with the mesh and the thickness.", "The moments are sizes, for each element's outermost atoms, however deep those lie. Each is within a sphere whose radius is about 0.4 of its atom's shortest bond, so a change in that bond at the face changes the value by that alone.", "The cut breaks 29.3 Cu–Ge (2.69 to 2.81 Å), 19.5 Fe–Cu (2.64 Å) and 9.8 Fe–Ge (2.38 Å) bonds per nm², for the two new faces together.", "The slab's two sides differ, so its energy and stress are their means, and any pair of numbers is in the order of the terminations.", "The slab is bare and stoichiometric. A learned potential (PET-OMat) chose its cut and starting positions, from which r²SCAN relaxed it, with its middle held. A reconstruction may have been missed, and no other thickness was tried.", "The remaining notes are on the crystal's structure and ground state.", "r²SCAN puts the magnetic metals Cr, Fe and Co too low in energy beside many of their compounds, so one that has been made can seem unstable, most of all where that element is among its competing phases.", "r²SCAN can give a metal moments that are too large, or that the real one lacks, and can choose the wrong order."], "structure": {"cell": {"a": 5.078, "b": 4.032, "c": 6.786}, "sites": [["Mn", "2a", 0, 0, 0], ["Fe", "2e", 0.25, 0, 0.3333], ["Cu", "2d", 0, 0.5, 0.5], ["Ge", "2e", 0.25, 0, 0.6843], ["Ge", "2f", 0.25, 0.5, 0.1303]], "relaxed_in": "r²SCAN", "starting_structure": "a calculated one, made by putting other elements into a structure from the Materials Project or the Crystallography Open Database and relaxing it with the learned potential PET-OMat", "slab": {"atoms": 20, "thickness_A": 13.6, "surface_cell": {"a": 4.03, "b": 5.08, "gamma": 90.0}}}, "values": {"mean_surface_energy_J_per_m2": 1.36, "work_function_eV": [4.63, 4.51], "mean_tensile_surface_stress_averaged_over_directions_N_per_m": -0.2, "outer_atoms_move_out_from_slab_middle_A": [{"Cu": -0.48}, {"Fe": -0.15}], "moment_within_spheres_of_topmost_atoms_μB": [{"Fe": 2.72, "Mn": 2.79}, {"Fe": 2.56, "Mn": 2.66}], "their_moment_within_spheres_in_the_crystal_μB": [{"Fe": 2.32, "Mn": 2.78}, {"Fe": 2.32, "Mn": 2.78}]}, "ground_state": {"method": "r²SCAN", "program": "dft", "energy_above_hull_meV_per_atom": 72, "magnetic_order": "ferromagnetic"}, "notes_on_the_results": {"notes": ["Another cut of this face gives 1.41 J/m²."]}, "run_times": {"this_property": ["The learned potential PET-OMat, first guess at the structure, which DFT may not use (10 atoms): 8 s on 4 vCPUs (AMD EPYC).", "The learned potential PET-OMat, screening and relaxations of candidate slabs, 3 runs (at most 96 atoms): from 43 s (1 face) to 2.5 min (14 faces) on 16 vCPUs, summing to 4.0 min.", "r²SCAN relaxation in a fixed cell, 5 runs (spin-polarised, cell with vacuum): from 79 s (20 atoms, 72 k-points, 5 steps) to 19 min (60 atoms, 27 k-points, 7 steps) on 16 vCPUs (Intel Xeon), summing to 31 min.", "r²SCAN single point, 10 runs (spin-polarised): from 51 s (20 atoms, 728 k-points) to 5.8 min (60 atoms, 56 k-points, cell with vacuum) on 16 vCPUs (Intel Xeon), summing to 24 min.", "Together these used 16 vCPU-hours.", "These runs were for 5 cuts of its faces together."]}}